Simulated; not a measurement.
{"formula": "Tl2TeBr6", "space_group": "P4/mnc", "property": "relaxed structure and formation energy", "method": {"name": "r²SCAN+rVV10", "program": "our DFT code", "known_error": "On compounds with a large volume per atom in our tests, it missed measured formation enthalpies by 0.06 eV per atom and volumes by 1.7% on average. Its competing phases and elements may have used one too. Put on one zero, their energies agreed within 0.13 meV per atom in nine of ten, but about one magnetic run in fifty ended in another state."}, "notes": ["The values with spin–orbit coupling rest on a further run, with no atom moved. All the others leave it out. In our tests on six compounds, our DFT code and VASP differed by 0.01 eV per atom on average in the coupling's effect on the formation energy.", "The hull is built from a list of measured and predicted phases of these elements, in the same method. Most of those were relaxed by a learned potential and then loosely by DFT, which in a few left the potential's cell as it was.", "Without spin–orbit coupling, which lowers free atoms of Tl, Pb, Bi and Po, the cohesive energy is too high.", "A label such as Br1 counts that element's sites, in the structure's order.", "The formation energy is relative to hcp Tl, trigonal Te and solid Br₂.", "Without spin–orbit coupling, the gap in r²SCAN+rVV10 of a halide of Tl or Pb is typically about 10% too narrow.", "With spin–orbit coupling a gap in r²SCAN+rVV10 is usually too narrow, so it needn't be nearer the real one than the gap without."], "structure": {"cell": {"a": 7.28, "c": 10.987}, "sites": [["Tl", "4d", 0, 0.5, 0.25], ["Te", "2a", 0, 0, 0], ["Br", "4e", 0, 0, 0.2476], ["Br", "8h", 0.2052, 0.3097, 0]], "relaxed_in": "r²SCAN+rVV10", "before_relaxation": {"source": "a measured one from the Crystallography Open Database", "space_group": "P4/mnc", "cell": {"a": 7.468, "c": 10.682}, "sites": [["Tl", "4d", 0, 0.5, 0.25], ["Te", "2a", 0, 0, 0], ["Br", "4e", 0, 0, 0.255], ["Br", "8h", 0.2292, 0.2883, 0]]}}, "values": {"formation_energy_eV_per_atom": -0.683, "energy_above_hull_meV_per_atom": 0, "cohesive_energy_eV_per_atom": 2.47, "band_gap_eV": 2.21, "gap_is_direct": false, "least_direct_gap_eV": 2.41, "density_g_per_cm3": 5.79, "volume_Å3_per_atom": 32.35, "magnetic_order": "none", "formation_energy_with_spin_orbit_eV_per_atom": -0.635, "band_gap_with_spin_orbit_eV": 2.04, "least_direct_gap_with_spin_orbit_eV": 2.19, "dimensions_of_bonding": 3, "is_polar": false, "nearest_neighbours_Å": {"Te–Br": 2.7, "Tl–Br": 3.42}, "neighbours": {"Tl": "8 Br (4 at 3.42 and 4 at 3.64 Å) [distorted TlBr₈ cube; 4 more Br at 4.15 Å]", "Te": "6 Br (4 at 2.70 and 2 at 2.72 Å) [TeBr₆ octahedron]", "Br1": "1 Te at 2.72 Å and 4 Tl at 3.64 Å", "Br2": "1 Te at 2.70 Å and 2 Tl at 3.42 Å"}, "lowest_mixture_of_other_formulas": [{"formula": "TeBr4", "space_group": "C2/c", "share_of_atoms": 0.556, "formation_energy_eV_per_atom": -0.4, "structure_is_from": "the Materials Project"}, {"formula": "TlBr", "space_group": "Pm-3m", "share_of_atoms": 0.444, "formation_energy_eV_per_atom": -0.954, "structure_is_from": "the Materials Project"}], "energy_above_that_mixture_meV_per_atom": -36}, "measured": ["Measured at an unlisted temperature: a = 7.468 Å and c = 10.682 Å (Journal of Alloys and Compounds 367, 115, 2004; COD 1533512). The relaxed volume is 2.3% smaller. In the measured cell, the relaxed fractional coordinates put every atom within 0.24 Å of its measured place.", "Measured: optical gap 2.06 eV (optical).", "Measured: volume 33.10 Å³/atom (diffraction)."], "notes_on_the_results": {"notes": ["DFT reaches this structure both by itself and after a learned potential has taken the relaxation's first steps. No distortion of lower symmetry was looked for, except any that an order of spins or orbitals brings, so the crystal may be unstable against one.", "Through its 8 Br, Tl shares edges with 6 Tl and 4 Te, and corners with 4 Tl. Through its 6 Br, Te shares edges with 8 Tl.", "Another structure of this formula, one built by analogy with a form of Tl₂TeI₆, in space group P2_1/c, lies 5 meV per atom below the crystal, which counts as a tie, and has nearly the same volume.", "The relaxed crystal is itself among the listed phases, one from the Materials Project, and the Materials Project or the COD lists a sample in its space group.", "No moments survive from a start with parallel spins.", "The band gap is indirect, from M to R. The least direct gap lies at R."]}, "run_times": {"relaxation_and_ground_state": ["Our DFT code, r²SCAN+rVV10 single point, 3 runs (18 atoms): from 25 s (3×3×3 k-mesh, spin-polarised) to 29 s (18 k-points, spin-polarised) on 4 vCPUs (Intel Xeon), summing to 81 s.", "Our DFT code, r²SCAN+rVV10 relaxation, 4 runs (18 atoms): from 6 s (18 k-points, 3 steps) to 14 s (18 k-points, 6 steps) on 16 vCPUs (Intel Xeon), summing to 40 s.", "Our DFT code, r²SCAN+rVV10 single point with band energies, 5 runs (18 atoms, 36 k-points): from 6 s (bands at 10 k-points) to 11 s (bands at 20 k-points) on 16 vCPUs (Intel Xeon), summing to 38 s.", "Our DFT code, r²SCAN+rVV10+SOC single point with band energies, 2 runs (18 atoms, 18 k-points): 25 s (with a search for the band edges over many further k-points) and 29 s (bands at 10 k-points) on 16 vCPUs (Intel Xeon).", "Together these used 41 vCPU-minutes."]}}